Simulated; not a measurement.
{"formula": "SrRhNpO6", "space_group": "P-31c", "property": "electric field gradients and quadrupole couplings", "method": {"name": "r²SCAN", "program": "dft", "known_error": "In our tests on 74 crystals, 83 quadrupole couplings of various elements lay typically 10% from the measured ones, and within 25% four times in five, though small ones can be far off."}, "notes": ["The gradients are for atoms at rest. Vzz is the tensor's principal value of largest size. A coupling is the size of eQVzz/h, for the isotope's tabulated quadrupole moment Q (Stone, IAEA, INDC(NDS)-0833, 2021).", "Spin–orbit coupling is left out, which can move the gradients at and beside Np. In our tests it moved some heavy elements' by next to nothing, and Bi's in Bi₂Se₃ by over half.", "The remaining notes are on the crystal's structure and ground state.", "The ground state's two gaps alone don't show whether spin–orbit coupling has inverted the bands.", "Where empty 5f levels set the gap, that in r²SCAN can be far narrower than a hybrid functional's, and we haven't tested it against measurement.", "With spin–orbit coupling a gap in r²SCAN is usually too narrow, unless the bands are inverted, so it needn't be nearer the real one than the gap without."], "values": {"sites": {"Sr": {"Vzz_1e21_V_per_m2": -7.31, "asymmetry": 0.0, "isotope": "87Sr", "quadrupole_coupling_size_MHz": 53.9, "highest_NQR_line_MHz": 8.98}, "Rh": {"Vzz_1e21_V_per_m2": -3.96, "asymmetry": 0.0}, "Np": {"Vzz_1e21_V_per_m2": null}, "O": {"Vzz_1e21_V_per_m2": 6.94, "asymmetry": 0.61, "Vzz_axis": "at 18° to its shortest bond (to Rh)", "isotope": "17O", "quadrupole_coupling_size_MHz": 4.3, "highest_NQR_line_MHz": 1.21}}}, "structure": {"cell": {"a": 5.224, "c": 11.218}, "sites": [["Sr", "2b", 0, 0, 0], ["Rh", "2c", "1/3", "2/3", 0.25], ["Np", "2d", "2/3", "1/3", 0.25], ["O", "12i", -0.0014, 0.3573, 0.6486]], "relaxed_in": "r²SCAN", "starting_structure": "a calculated one from the Alexandria database"}, "ground_state": {"method": "r²SCAN", "program": "dft", "energy_above_hull_meV_per_atom": 116, "magnetic_order": "none"}, "notes_on_the_results": {"notes": ["In 10²¹ V/m², Vzz comes out as +13.4 (asymmetry 0.00) at Np. That isn't given as a value, since the f shell may be partly filled, and this calculation can't be relied on for which of its orbitals are filled.", "By Löwdin's projections, O's p orbital along the axis of Vzz holds 1.48 electrons, and the two across it 1.62 each on average. These counts move charge from anions to cations, so they compare only between sites with like neighbours, and to about 0.03 electron. In our tests an imbalance of under 0.2 electron followed the gradient poorly."]}, "run_times": {"this_property": ["r²SCAN single point with electric field gradients (18 atoms, 196 k-points): 49 s on 4 vCPUs (Intel Xeon).", "r²SCAN single point (18 atoms, 196 k-points): 65 s on 4 vCPUs (Intel Xeon).", "Together these used 7.6 vCPU-minutes."]}}